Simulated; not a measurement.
{"series": "Core levels after adsorption of SiMe3Cl on the bare nonpolar faces of hexagonal semiconductors", "what_changes": "the compound", "about": "These values are gathered from the members' own records, and the series may have further members that aren't given here. A pair of members is compared in the methods that have both. The methods disagree on it if two put it in opposite orders, each by more than any stated margin, and it's otherwise too close to tell if one is within that margin. Signs are counted likewise. A percentage is null where the mean size is within the margin. Agreement between methods doesn't show that they're right.", "quantities": [{"quantity": "Si 2p3/2 binding energy from the clean face's vacuum level, in eV", "methods_and_checks": ["Plane-wave PAW DFT in VASP 6.6.1, as the difference of total energies with and without a core hole, corrected on a surface for the hole's periodic images. Each functional takes the same structure, which r²SCAN+rVV10 in our DFT code relaxed, mostly from a learned potential's proposal. Each element's binding energies are tied to one measured line, so the functionals' agreement on their size shows little, and it's their changes between members that test them. The runs have a frozen core, and on our test molecules r²SCAN's 2p shifts of Al, Si, P and S were on average 6 to 7% larger than all-electron PySCF's, by up to 0.6 eV, and some metals' were off by as large a share or more. A small shift whose initial- and final-state parts nearly cancel can be off by a larger one. A member with unlike atoms of an element gives the sort that its note names. Unless the quantity names an element, that atom can be of another element from one member to the next, as the one that binds comes first. Outside metals each face has its own zero, its vacuum level, so a change of binding energy between faces includes that of their potentials, and spectra wouldn't show it as it stands. Members can differ in their site and coverage, and their own records have the known errors."], "members": [{"member": "bare 4H-SiC(11-20)", "note": "2p3/2 of Si in SiMe3Cl, bonded to 3 C and Cl; its own record has a doubt; its sort is unchecked against measurements. Its energy was slow to settle, probably as electrons drifted into a level that the hole pulls down, so every functional's value may include some or all of that transfer.", "HSE06": 107.23, "PBEsol": 107.04}, {"member": "bare AlN(10-10)", "note": "2p3/2 of Si in SiMe3Cl, bonded to 3 C and Cl; its sort is unchecked against measurements", "r²SCAN": 106.87, "HSE06": 106.95, "PBEsol": 106.76}, {"member": "bare GaN(10-10)", "note": "2p3/2 of Si in SiMe3Cl, bonded to 3 C and Cl; its sort is unchecked against measurements", "r²SCAN": 106.79, "HSE06": 106.85, "PBEsol": 106.69}]}, {"quantity": "shift from free SiMe3Cl's Si bonded to 3 C and Cl, in eV", "methods_and_checks": ["Plane-wave PAW DFT in VASP 6.6.1, as the difference of total energies with and without a core hole, corrected on a surface for the hole's periodic images. Each functional takes the same structure, which r²SCAN+rVV10 in our DFT code relaxed, mostly from a learned potential's proposal. Each element's binding energies are tied to one measured line, so the functionals' agreement on their size shows little, and it's their changes between members that test them. The runs have a frozen core, and on our test molecules r²SCAN's 2p shifts of Al, Si, P and S were on average 6 to 7% larger than all-electron PySCF's, by up to 0.6 eV, and some metals' were off by as large a share or more. A small shift whose initial- and final-state parts nearly cancel can be off by a larger one. A member with unlike atoms of an element gives the sort that its note names. Unless the quantity names an element, that atom can be of another element from one member to the next, as the one that binds comes first. Outside metals each face has its own zero, its vacuum level, so a change of binding energy between faces includes that of their potentials, and spectra wouldn't show it as it stands. Members can differ in their site and coverage, and their own records have the known errors."], "members": [{"member": "bare 4H-SiC(11-20)", "note": "2p3/2 of Si in SiMe3Cl, bonded to 3 C and Cl; counted from free SiMe3Cl's Si bonded to 3 C and Cl; its own record has a doubt; its sort is unchecked against measurements. Its energy was slow to settle, probably as electrons drifted into a level that the hole pulls down, so every functional's value may include some or all of that transfer.", "HSE06": 0.28, "PBEsol": 0.15}, {"member": "bare AlN(10-10)", "note": "2p3/2 of Si in SiMe3Cl, bonded to 3 C and Cl; counted from free SiMe3Cl's Si bonded to 3 C and Cl; its sort is unchecked against measurements", "r²SCAN": -0.04, "HSE06": 0.0, "PBEsol": -0.14}, {"member": "bare GaN(10-10)", "note": "2p3/2 of Si in SiMe3Cl, bonded to 3 C and Cl; counted from free SiMe3Cl's Si bonded to 3 C and Cl; its sort is unchecked against measurements", "r²SCAN": -0.12, "HSE06": -0.1, "PBEsol": -0.2}]}, {"quantity": "Cl 2p3/2 binding energy from the clean face's vacuum level, in eV", "methods_and_checks": ["Plane-wave PAW DFT in VASP 6.6.1, as the difference of total energies with and without a core hole, corrected on a surface for the hole's periodic images. Each functional takes the same structure, which r²SCAN+rVV10 in our DFT code relaxed, mostly from a learned potential's proposal. Each element's binding energies are tied to one measured line, so the functionals' agreement on their size shows little, and it's their changes between members that test them. The runs have a frozen core, and on our test molecules r²SCAN's 2p shifts of Al, Si, P and S were on average 6 to 7% larger than all-electron PySCF's, by up to 0.6 eV, and some metals' were off by as large a share or more. A small shift whose initial- and final-state parts nearly cancel can be off by a larger one. A member with unlike atoms of an element gives the sort that its note names. Unless the quantity names an element, that atom can be of another element from one member to the next, as the one that binds comes first. Outside metals each face has its own zero, its vacuum level, so a change of binding energy between faces includes that of their potentials, and spectra wouldn't show it as it stands. Members can differ in their site and coverage, and their own records have the known errors."], "members": [{"member": "bare 4H-SiC(11-20)", "note": "2p3/2 of Cl in SiMe3Cl, bonded to Si, and to Si of the surface; its sort is unchecked against measurements", "r²SCAN": 205.81, "HSE06": 205.77, "PBEsol": 205.72}, {"member": "bare AlN(10-10)", "note": "2p3/2 of Cl in SiMe3Cl, bonded to Si, and to Al of the surface; its sort is unchecked against measurements", "r²SCAN": 205.72, "HSE06": 205.68, "PBEsol": 205.62}, {"member": "bare GaN(10-10)", "note": "2p3/2 of Cl in SiMe3Cl, bonded to Si, and to Ga of the surface; its sort is unchecked against measurements", "r²SCAN": 205.42, "HSE06": 205.39, "PBEsol": 205.34}], "agreement": {"margin": 0.1, "all methods": {"on_each_member's_sign": {"agree": 3, "disagree": 0}, "on_each_pair's_order": {"agree": 2, "disagree": 0, "too_close_to_tell": 1}}, "HSE06 against r²SCAN": {"on_each_member's_sign": {"agree": 3, "disagree": 0}, "on_each_pair's_order": {"agree": 2, "disagree": 0, "too_close_to_tell": 1}, "mean_difference": -0.0367, "mean_absolute_difference_as_percent_of_the_mean_size": 0.0, "mean_absolute_difference_in_changes_between_members_as_percent_of_their_mean_size": 2.6}, "PBEsol against r²SCAN": {"on_each_member's_sign": {"agree": 3, "disagree": 0}, "on_each_pair's_order": {"agree": 2, "disagree": 0, "too_close_to_tell": 1}, "mean_difference": -0.09, "mean_absolute_difference_as_percent_of_the_mean_size": 0.0, "mean_absolute_difference_in_changes_between_members_as_percent_of_their_mean_size": 5.1}}}, {"quantity": "shift from free SiMe3Cl's Cl bonded to Si, in eV", "methods_and_checks": ["Plane-wave PAW DFT in VASP 6.6.1, as the difference of total energies with and without a core hole, corrected on a surface for the hole's periodic images. Each functional takes the same structure, which r²SCAN+rVV10 in our DFT code relaxed, mostly from a learned potential's proposal. Each element's binding energies are tied to one measured line, so the functionals' agreement on their size shows little, and it's their changes between members that test them. The runs have a frozen core, and on our test molecules r²SCAN's 2p shifts of Al, Si, P and S were on average 6 to 7% larger than all-electron PySCF's, by up to 0.6 eV, and some metals' were off by as large a share or more. A small shift whose initial- and final-state parts nearly cancel can be off by a larger one. A member with unlike atoms of an element gives the sort that its note names. Unless the quantity names an element, that atom can be of another element from one member to the next, as the one that binds comes first. Outside metals each face has its own zero, its vacuum level, so a change of binding energy between faces includes that of their potentials, and spectra wouldn't show it as it stands. Members can differ in their site and coverage, and their own records have the known errors."], "members": [{"member": "bare 4H-SiC(11-20)", "note": "2p3/2 of Cl in SiMe3Cl, bonded to Si, and to Si of the surface; counted from free SiMe3Cl's Cl bonded to Si; its sort is unchecked against measurements", "r²SCAN": 0.49, "HSE06": 0.47, "PBEsol": 0.4}, {"member": "bare AlN(10-10)", "note": "2p3/2 of Cl in SiMe3Cl, bonded to Si, and to Al of the surface; counted from free SiMe3Cl's Cl bonded to Si; its sort is unchecked against measurements", "r²SCAN": 0.39, "HSE06": 0.38, "PBEsol": 0.3}, {"member": "bare GaN(10-10)", "note": "2p3/2 of Cl in SiMe3Cl, bonded to Si, and to Ga of the surface; counted from free SiMe3Cl's Cl bonded to Si; its sort is unchecked against measurements", "r²SCAN": 0.09, "HSE06": 0.09, "PBEsol": 0.01}], "agreement": {"margin": 0.1, "all methods": {"on_each_member's_sign": {"agree": 2, "disagree": 0, "too_close_to_tell": 1}, "on_each_pair's_order": {"agree": 2, "disagree": 0, "too_close_to_tell": 1}}, "HSE06 against r²SCAN": {"on_each_member's_sign": {"agree": 2, "disagree": 0, "too_close_to_tell": 1}, "on_each_pair's_order": {"agree": 2, "disagree": 0, "too_close_to_tell": 1}, "mean_difference": -0.01, "mean_absolute_difference_as_percent_of_the_mean_size": 3.1, "mean_absolute_difference_in_changes_between_members_as_percent_of_their_mean_size": 5.0}, "PBEsol against r²SCAN": {"on_each_member's_sign": {"agree": 2, "disagree": 0, "too_close_to_tell": 1}, "on_each_pair's_order": {"agree": 2, "disagree": 0, "too_close_to_tell": 1}, "mean_difference": -0.0867, "mean_absolute_difference_as_percent_of_the_mean_size": 26.8, "mean_absolute_difference_in_changes_between_members_as_percent_of_their_mean_size": 2.5}}}, {"quantity": "C 1s binding energy from the clean face's vacuum level, in eV", "methods_and_checks": ["Plane-wave PAW DFT in VASP 6.6.1, as the difference of total energies with and without a core hole, corrected on a surface for the hole's periodic images. Each functional takes the same structure, which r²SCAN+rVV10 in our DFT code relaxed, mostly from a learned potential's proposal. Each element's binding energies are tied to one measured line, so the functionals' agreement on their size shows little, and it's their changes between members that test them. The runs have a frozen core, and on our test molecules r²SCAN's 2p shifts of Al, Si, P and S were on average 6 to 7% larger than all-electron PySCF's, by up to 0.6 eV, and some metals' were off by as large a share or more. A small shift whose initial- and final-state parts nearly cancel can be off by a larger one. A member with unlike atoms of an element gives the sort that its note names. Unless the quantity names an element, that atom can be of another element from one member to the next, as the one that binds comes first. Outside metals each face has its own zero, its vacuum level, so a change of binding energy between faces includes that of their potentials, and spectra wouldn't show it as it stands. Members can differ in their site and coverage, and their own records have the known errors."], "members": [{"member": "bare 4H-SiC(11-20)", "note": "1s of C in SiMe3Cl, bonded to 3 H and Si; its sort is unchecked against measurements", "r²SCAN": 290.19, "HSE06": 290.21, "PBEsol": 290.16}, {"member": "bare AlN(10-10)", "note": "1s of C in SiMe3Cl, bonded to 3 H and Si; its sort is unchecked against measurements", "r²SCAN": 289.71, "HSE06": 289.74, "PBEsol": 289.69}, {"member": "bare GaN(10-10)", "note": "1s of C in SiMe3Cl, bonded to 3 H and Si; its sort is unchecked against measurements", "r²SCAN": 289.66, "HSE06": 289.69, "PBEsol": 289.66}], "agreement": {"margin": 0.1, "all methods": {"on_each_member's_sign": {"agree": 3, "disagree": 0}, "on_each_pair's_order": {"agree": 2, "disagree": 0, "too_close_to_tell": 1}}, "HSE06 against r²SCAN": {"on_each_member's_sign": {"agree": 3, "disagree": 0}, "on_each_pair's_order": {"agree": 2, "disagree": 0, "too_close_to_tell": 1}, "mean_difference": 0.0267, "mean_absolute_difference_as_percent_of_the_mean_size": 0.0, "mean_absolute_difference_in_changes_between_members_as_percent_of_their_mean_size": 1.9}, "PBEsol against r²SCAN": {"on_each_member's_sign": {"agree": 3, "disagree": 0}, "on_each_pair's_order": {"agree": 2, "disagree": 0, "too_close_to_tell": 1}, "mean_difference": -0.0167, "mean_absolute_difference_as_percent_of_the_mean_size": 0.0, "mean_absolute_difference_in_changes_between_members_as_percent_of_their_mean_size": 5.7}}}, {"quantity": "shift from free SiMe3Cl's C bonded to 3 H and Si, in eV", "methods_and_checks": ["Plane-wave PAW DFT in VASP 6.6.1, as the difference of total energies with and without a core hole, corrected on a surface for the hole's periodic images. Each functional takes the same structure, which r²SCAN+rVV10 in our DFT code relaxed, mostly from a learned potential's proposal. Each element's binding energies are tied to one measured line, so the functionals' agreement on their size shows little, and it's their changes between members that test them. The runs have a frozen core, and on our test molecules r²SCAN's 2p shifts of Al, Si, P and S were on average 6 to 7% larger than all-electron PySCF's, by up to 0.6 eV, and some metals' were off by as large a share or more. A small shift whose initial- and final-state parts nearly cancel can be off by a larger one. A member with unlike atoms of an element gives the sort that its note names. Unless the quantity names an element, that atom can be of another element from one member to the next, as the one that binds comes first. Outside metals each face has its own zero, its vacuum level, so a change of binding energy between faces includes that of their potentials, and spectra wouldn't show it as it stands. Members can differ in their site and coverage, and their own records have the known errors."], "members": [{"member": "bare 4H-SiC(11-20)", "note": "1s of C in SiMe3Cl, bonded to 3 H and Si; counted from free SiMe3Cl's C bonded to 3 H and Si; its sort is unchecked against measurements", "r²SCAN": 0.04, "HSE06": 0.04, "PBEsol": -0.03}, {"member": "bare AlN(10-10)", "note": "1s of C in SiMe3Cl, bonded to 3 H and Si; counted from free SiMe3Cl's C bonded to 3 H and Si; its sort is unchecked against measurements", "r²SCAN": -0.44, "HSE06": -0.43, "PBEsol": -0.51}, {"member": "bare GaN(10-10)", "note": "1s of C in SiMe3Cl, bonded to 3 H and Si; counted from free SiMe3Cl's C bonded to 3 H and Si; its sort is unchecked against measurements", "r²SCAN": -0.49, "HSE06": -0.48, "PBEsol": -0.54}], "agreement": {"margin": 0.1, "all methods": {"on_each_member's_sign": {"agree": 2, "disagree": 0, "too_close_to_tell": 1}, "on_each_pair's_order": {"agree": 2, "disagree": 0, "too_close_to_tell": 1}}, "HSE06 against r²SCAN": {"on_each_member's_sign": {"agree": 2, "disagree": 0, "too_close_to_tell": 1}, "on_each_pair's_order": {"agree": 2, "disagree": 0, "too_close_to_tell": 1}, "mean_difference": 0.00667, "mean_absolute_difference_as_percent_of_the_mean_size": 2.1, "mean_absolute_difference_in_changes_between_members_as_percent_of_their_mean_size": 1.9}, "PBEsol against r²SCAN": {"on_each_member's_sign": {"agree": 2, "disagree": 0, "too_close_to_tell": 1}, "on_each_pair's_order": {"agree": 2, "disagree": 0, "too_close_to_tell": 1}, "mean_difference": -0.0633, "mean_absolute_difference_as_percent_of_the_mean_size": 19.6, "mean_absolute_difference_in_changes_between_members_as_percent_of_their_mean_size": 3.8}}}, {"quantity": "shift from the substrate's own line, of a surface atom that the species has changed, in eV", "methods_and_checks": ["Plane-wave PAW DFT in VASP 6.6.1, as the difference of total energies with and without a core hole, corrected on a surface for the hole's periodic images. Each functional takes the same structure, which r²SCAN+rVV10 in our DFT code relaxed, mostly from a learned potential's proposal. Each element's binding energies are tied to one measured line, so the functionals' agreement on their size shows little, and it's their changes between members that test them. The runs have a frozen core, and on our test molecules r²SCAN's 2p shifts of Al, Si, P and S were on average 6 to 7% larger than all-electron PySCF's, by up to 0.6 eV, and some metals' were off by as large a share or more. A small shift whose initial- and final-state parts nearly cancel can be off by a larger one. A member with unlike atoms of an element gives the sort that its note names. Unless the quantity names an element, that atom can be of another element from one member to the next, as the one that binds comes first. Outside metals each face has its own zero, its vacuum level, so a change of binding energy between faces includes that of their potentials, and spectra wouldn't show it as it stands. Members can differ in their site and coverage, and their own records have the known errors."], "members": [{"member": "bare 4H-SiC(11-20)", "note": "2p3/2 of surface Si bonded to 3 C, and to Cl of the species; its sort is unchecked against measurements", "r²SCAN": 0.35, "HSE06": 0.41, "PBEsol": 0.3}, {"member": "bare AlN(10-10)", "note": "2p3/2 of surface Al bonded to 3 N, and to Cl of the species; its sort is unchecked against measurements", "r²SCAN": 0.7, "HSE06": 0.75, "PBEsol": 0.64}, {"member": "bare GaN(10-10)", "note": "2p3/2 of surface Ga bonded to 3 N, and to Cl of the species; its sort is unchecked against measurements", "r²SCAN": 0.58, "HSE06": 0.63, "PBEsol": 0.52}], "agreement": {"margin": 0.1, "all methods": {"on_each_member's_sign": {"agree": 3, "disagree": 0}, "on_each_pair's_order": {"agree": 3, "disagree": 0}}, "HSE06 against r²SCAN": {"on_each_member's_sign": {"agree": 3, "disagree": 0}, "on_each_pair's_order": {"agree": 3, "disagree": 0}, "mean_difference": 0.0533, "mean_absolute_difference_as_percent_of_the_mean_size": 9.8, "mean_absolute_difference_in_changes_between_members_as_percent_of_their_mean_size": 2.9}, "PBEsol against r²SCAN": {"on_each_member's_sign": {"agree": 3, "disagree": 0}, "on_each_pair's_order": {"agree": 3, "disagree": 0}, "mean_difference": -0.0567, "mean_absolute_difference_as_percent_of_the_mean_size": 10.4, "mean_absolute_difference_in_changes_between_members_as_percent_of_their_mean_size": 2.9}}}]}